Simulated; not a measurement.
{"material": "amorphous SiO₂/largely crystalline HfO₂ with an oxide layer of 50% B and 50% Zr", "family": "dipole layers between amorphous silica and largely crystalline hafnia", "design": {"dopant": "B", "codopant": "Zr", "share": 50}, "added_cations_1e14_per_cm2": {"B": 3.63, "Zr": 3.63}, "method": "Learned potentials made this structure. NEP89 quenched the two films, and PET-MAD relaxed them, and then, with every mass set to 25 u, melted the middle of the stack at 5000 K, held it at 3200 K for 4.5 ps, cooled it to 1400 K in 9 ps and then to 100 K, and relaxed it. r²SCAN at 500 eV (PAW, Γ point, dipole correction) then relaxed it for up to 12 steps, towards 0.12 eV/Å. Atoms tagged 0 stayed where the potentials put them, and those tagged 2 moved as one body. The undoped stacks' and crystalline oxides' values were calculated beforehand in the DFT code, with the same PAW files. A threshold shift is the vacuum step of a blank, which is the same stack with a layer of HfO₂, less this stack's.", "check_against_measurements": "This method missed its check: for six elements, differences between mean shifts were 0.32 V off, where 0.25 was allowed and predicting no change gives 0.44. That supports a large change's direction, and not its size. The other quantities are unchecked. No measured shift was compared for B. No measured shift was compared for Zr.", "limits": "There is no silicon channel, gate metal or fixed charge, and the layer was put at the interface by hand. The potentials have no explicit long-range electrostatics. PET-MAD's energies favour large dipoles more than r²SCAN's do, so it probably exaggerates differences between layers. The slab's free faces can set its gap. The melt's height is fixed by an assumed volume for each oxide, which the added thickness mostly repeats.", "note": "This is one small glass. Its step scatters from glass to glass by 0.6 to 1.2 V, depending on the layer, so only the mean of many is a prediction. A state's shares are as the DFT code divides it among the atoms, and another division would give other shares.", "zero_of_the_shifts": "The blank only adds HfO₂ to HfO₂, which should shift nothing, yet its vacuum step lies 0.26 ± 0.05 V from that of the stack with no layer, for an unknown cause. So the zero of these shifts is unsure by about that much, and those from the blank were mostly more negative than the measured ones. This layer's mean shift is negative from the blank and positive from the stack with no layer, so the calculation doesn't show which way it moves a threshold.", "threshold_shift_of_all_cells_V": {"mean": -0.126, "standard_error": 0.064, "cells": 127, "mean_from_the_stack_with_no_layer": 0.138}, "r2SCAN": {"vacuum_step_hafnia_less_silica_eV": -1.761, "slab_gap_eV": 4.08, "highest_filled_state_shares": {"Si": 0.0, "O": 0.93, "Hf": 0.03, "B": 0.01, "Zr": 0.03}, "lowest_empty_state_shares": {"Si": 0.0, "O": 0.4, "Hf": 0.59, "B": 0.0, "Zr": 0.01}, "threshold_shift_V": -0.105, "largest_force_left_eV_per_angstrom": 0.259, "dopants": {"B": {"effective_coordination_number": 2.99, "oxygen_bond_angstrom": 1.364, "share_of_its_oxygens_on_Si": 0.36, "share_of_its_oxygens_on_Hf": 0.27}, "Zr": {"effective_coordination_number": 5.08, "oxygen_bond_angstrom": 2.067, "share_of_its_oxygens_on_Si": 0.24, "share_of_its_oxygens_on_Hf": 0.62}}, "Si_O_Si_bridges": 43, "oxygens_on_one_Si": 10, "O_O_bonds": 0}, "structure_from_the_learned_potentials": {"cell_angstrom": [10.5, 10.5, 29.0], "elements": "Si O O O O Si O Si O O O O O O O O Si O O O O Si Si O Si Si Si Si O O O O O O O O O Si O O O Si Si O O O Si O Si Si Si Si O O Si O O O O O O O Si Si O O Si Si O Si O O O O O O O Hf O O O O O O Hf Hf Hf Hf Hf Hf Hf O O Hf Hf Hf Hf Hf Hf Hf Hf Hf Hf O O O O O Hf O O O Hf O O Hf O O O O O O O O O O O O O Hf O O Hf O O O O O Hf O O O O O B O O Zr O O O O O O O O B Zr Zr O O B Zr B O O", "tags": "0000011001100101111111111000100010000001101111100111010010010100111111102211121211121211122221211111122122122111212211122212221222112222111221121111111111111111111111", "positions_angstrom": [[9.438, 1.567, 7.432], [3.667, 6.087, 7.592], [10.252, 8.343, 5.812], [7.912, 2.169, 7.585], [0.241, 3.894, 8.713], [0.913, 3.476, 11.912], [5.609, 0.911, 13.487], [0.986, 3.529, 7.34], [6.335, 0.138, 7.347], [4.005, 7.978, 14.107], [6.411, 0.015, 11.068], [3.45, 8.221, 9.115], [4.907, 9.695, 5.455], [10.195, 8.812, 13.256], [9.073, 8.654, 8.311], [0.643, 4.819, 11.003], [9.765, 10.283, 12.752], [6.721, 2.544, 11.892], [10.17, 0.731, 14.096], [4.927, 7.518, 11.568], [1.349, 2.294, 10.851], [6.131, 6.812, 10.734], [6.48, 2.29, 13.516], [8.188, 10.392, 12.593], [10.002, 4.868, 9.809], [6.342, 1.71, 7.702], [2.511, 9.424, 8.525], [1.383, 8.343, 6.015], [7.348, 3.582, 17.673], [2.467, 2.821, 7.462], [5.47, 8.047, 7.395], [5.261, 2.635, 6.886], [7.976, 4.45, 13.503], [9.355, 0.16, 6.652], [1.267, 4.969, 6.666], [10.402, 2.577, 6.576], [9.43, 6.233, 9.052], [3.481, 10.419, 5.867], [10.253, 1.352, 8.826], [1.814, 10.394, 9.614], [5.406, 6.339, 9.384], [2.72, 5.62, 6.345], [4.137, 0.848, 12.732], [8.711, 4.445, 10.748], [6.015, 1.943, 9.282], [7.445, 7.685, 10.223], [10.01, 7.38, 12.459], [7.583, 8.795, 6.066], [6.082, 9.27, 6.531], [5.916, 1.565, 10.829], [4.783, 8.551, 12.789], [8.983, 7.678, 9.628], [2.229, 6.995, 5.581], [10.419, 0.247, 11.362], [9.071, 9.065, 6.722], [2.196, 9.582, 5.296], [8.58, 6.633, 12.416], [1.453, 8.596, 7.621], [3.56, 4.339, 5.679], [6.492, 5.482, 11.554], [3.37, 10.364, 7.507], [10.063, 7.916, 10.864], [4.518, 7.212, 8.404], [3.714, 2.834, 6.365], [7.905, 2.033, 14.29], [4.305, 6.545, 16.917], [9.506, 2.292, 14.056], [7.986, 5.151, 12.056], [3.113, 1.584, 13.69], [0.698, 0.968, 10.128], [4.356, 1.64, 11.314], [3.457, 1.497, 5.436], [0.29, 9.842, 21.677], [3.795, 2.068, 21.885], [9.034, 5.887, 19.747], [4.133, 9.887, 15.422], [3.804, 3.202, 18.132], [7.293, 0.596, 23.266], [5.678, 3.378, 19.954], [7.289, 9.842, 21.679], [0.091, 1.011, 17.543], [2.434, 5.915, 19.113], [2.0, 3.543, 20.049], [5.541, 7.003, 23.697], [7.319, 4.854, 19.5], [3.793, 0.594, 23.264], [9.07, 2.204, 18.39], [7.329, 10.102, 19.506], [0.39, 5.172, 14.929], [2.042, 8.433, 22.162], [9.042, 3.186, 22.181], [9.04, 4.56, 23.651], [2.043, 1.746, 23.701], [8.945, 7.492, 18.06], [5.542, 8.433, 22.161], [0.462, 10.097, 19.532], [1.901, 2.371, 17.766], [5.673, 2.164, 18.161], [5.585, 7.485, 18.335], [3.804, 4.553, 19.63], [3.694, 9.924, 19.617], [7.291, 5.852, 23.276], [3.791, 5.853, 23.275], [5.56, 8.679, 20.066], [9.041, 7.002, 23.697], [5.54, 9.807, 23.628], [7.298, 6.292, 17.986], [2.039, 4.56, 23.65], [5.543, 3.185, 22.182], [2.445, 0.696, 16.533], [3.925, 5.291, 14.925], [1.562, 6.056, 16.118], [0.291, 5.852, 23.274], [0.284, 6.662, 18.256], [3.79, 4.593, 21.696], [0.292, 0.596, 23.265], [5.37, 0.655, 19.45], [5.406, 5.899, 19.591], [1.086, 9.083, 17.89], [0.291, 4.594, 21.695], [5.541, 4.561, 23.65], [7.292, 4.595, 21.695], [2.012, 8.793, 20.153], [0.292, 2.071, 21.886], [9.044, 9.805, 23.63], [2.04, 7.002, 23.695], [0.22, 3.579, 18.13], [3.792, 7.316, 21.88], [0.291, 7.316, 21.878], [9.042, 8.432, 22.162], [7.136, 8.789, 18.031], [8.839, 3.367, 20.006], [2.044, 3.185, 22.181], [9.043, 1.745, 23.703], [7.291, 7.316, 21.879], [7.294, 2.07, 21.887], [2.172, 0.803, 19.301], [7.424, 1.06, 18.032], [0.414, 5.046, 19.526], [5.545, 1.745, 23.704], [2.043, 9.808, 23.63], [6.131, 5.845, 15.592], [9.126, 8.713, 19.76], [3.787, 9.841, 21.677], [3.76, 0.462, 16.19], [9.158, 5.757, 15.813], [9.201, 0.727, 19.77], [2.166, 7.275, 17.525], [2.087, 3.307, 15.984], [0.42, 6.377, 13.338], [2.112, 8.634, 15.516], [9.879, 3.29, 15.253], [5.621, 3.314, 14.423], [6.347, 8.995, 12.974], [1.831, 3.959, 13.181], [9.51, 8.754, 16.511], [3.378, 8.826, 15.01], [7.603, 4.595, 15.491], [3.352, 3.449, 14.501], [4.753, 1.28, 16.64], [3.833, 8.63, 18.119], [6.942, 9.98, 12.233], [0.527, 9.898, 16.145], [4.76, 5.9, 15.768], [10.055, 2.873, 12.642], [3.828, 9.805, 12.386]]}, "structure_after_r2SCAN": {"cell_angstrom": [10.5, 10.5, 29.0], "elements": "Si O O O O Si O Si O O O O O O O O Si O O O O Si Si O Si Si Si Si O O O O O O O O O Si O O O Si Si O O O Si O Si Si Si Si O O Si O O O O O O O Si Si O O Si Si O Si O O O O O O O Hf O O O O O O Hf Hf Hf Hf Hf Hf Hf O O Hf Hf Hf Hf Hf Hf Hf Hf Hf Hf O O O O O Hf O O O Hf O O Hf O O O O O O O O O O O O O Hf O O Hf O O O O O Hf O O O O O B O O Zr O O O O O O O O B Zr Zr O O B Zr B O O", "tags": "0000011001100101111111111000100010000001101111100111010010010100111111102211121211121211122221211111122122122111212211122212221222112222111221121111111111111111111111", "positions_angstrom": [[9.438, 1.567, 7.432], [3.667, 6.087, 7.592], [10.252, 8.343, 5.812], [7.912, 2.169, 7.585], [0.241, 3.894, 8.713], [1.116, 3.597, 11.781], [5.581, 0.926, 13.306], [0.986, 3.529, 7.34], [6.335, 0.138, 7.347], [4.032, 7.841, 13.804], [6.55, 0.065, 10.948], [3.45, 8.221, 9.115], [4.907, 9.695, 5.455], [10.434, 8.877, 13.173], [9.073, 8.654, 8.311], [0.742, 4.925, 10.899], [9.811, 10.283, 12.645], [6.654, 2.631, 11.784], [10.218, 0.816, 13.92], [4.936, 7.469, 11.324], [1.363, 2.342, 10.764], [6.202, 6.762, 10.618], [6.495, 2.276, 13.387], [8.255, 10.142, 12.522], [10.042, 4.895, 9.786], [6.342, 1.71, 7.702], [2.511, 9.424, 8.525], [1.383, 8.343, 6.015], [7.41, 3.704, 17.126], [2.467, 2.821, 7.462], [5.47, 8.047, 7.395], [5.261, 2.635, 6.886], [8.114, 4.444, 13.474], [9.355, 0.16, 6.652], [1.267, 4.969, 6.666], [10.402, 2.577, 6.576], [9.43, 6.233, 9.052], [3.481, 10.419, 5.867], [10.253, 1.352, 8.826], [1.826, 10.399, 9.614], [5.504, 6.284, 9.258], [2.72, 5.62, 6.345], [4.12, 0.796, 12.534], [8.816, 4.444, 10.789], [6.028, 2.013, 9.237], [7.499, 7.69, 10.212], [10.164, 7.396, 12.43], [7.583, 8.795, 6.066], [6.082, 9.27, 6.531], [5.94, 1.576, 10.749], [4.782, 8.496, 12.526], [9.028, 7.688, 9.618], [2.229, 6.995, 5.581], [10.388, 0.342, 11.28], [9.071, 9.065, 6.722], [2.196, 9.582, 5.296], [8.705, 6.682, 12.448], [1.453, 8.596, 7.621], [3.56, 4.339, 5.679], [6.603, 5.522, 11.544], [3.37, 10.364, 7.507], [10.13, 7.934, 10.833], [4.518, 7.212, 8.404], [3.714, 2.834, 6.365], [7.974, 1.889, 13.909], [4.409, 6.56, 16.516], [9.505, 2.377, 13.992], [8.097, 5.209, 12.059], [3.052, 1.541, 13.427], [0.73, 1.006, 10.075], [4.357, 1.561, 11.118], [3.457, 1.497, 5.436], [0.498, 9.935, 21.016], [4.003, 2.161, 21.224], [9.162, 5.985, 19.079], [4.173, 9.854, 14.937], [3.994, 3.349, 17.37], [7.501, 0.689, 22.605], [5.809, 3.47, 19.328], [7.497, 9.935, 21.018], [0.306, 1.152, 17.033], [2.598, 6.058, 18.709], [2.258, 3.59, 19.364], [5.749, 7.096, 23.036], [7.476, 4.932, 18.916], [4.001, 0.687, 22.604], [9.234, 2.374, 17.637], [7.593, 10.21, 18.862], [0.589, 5.1, 14.844], [2.249, 8.526, 21.501], [9.25, 3.279, 21.52], [9.248, 4.653, 22.99], [2.251, 1.839, 23.04], [9.117, 7.507, 17.373], [5.75, 8.526, 21.5], [0.589, 10.232, 18.92], [2.034, 2.485, 17.328], [5.842, 2.21, 17.578], [5.769, 7.597, 17.745], [4.015, 4.674, 18.944], [3.91, 10.085, 18.99], [7.499, 5.946, 22.615], [3.999, 5.946, 22.615], [5.751, 8.775, 19.428], [9.249, 7.095, 23.036], [5.748, 9.9, 22.968], [7.396, 6.286, 17.254], [2.247, 4.653, 22.989], [5.751, 3.278, 21.521], [2.571, 0.813, 16.004], [3.942, 5.271, 14.582], [1.722, 6.103, 15.909], [0.499, 5.945, 22.614], [0.482, 6.967, 17.922], [3.998, 4.686, 21.036], [0.5, 0.689, 22.604], [5.633, 0.779, 18.953], [5.615, 6.018, 19.023], [1.261, 9.282, 17.326], [0.498, 4.687, 21.034], [5.749, 4.654, 22.989], [7.5, 4.688, 21.034], [2.265, 8.863, 19.477], [0.5, 2.164, 21.225], [9.252, 9.898, 22.969], [2.248, 7.095, 23.034], [0.409, 3.772, 17.623], [4.0, 7.409, 21.219], [0.499, 7.409, 21.217], [9.25, 8.525, 21.501], [7.372, 8.809, 17.437], [8.948, 3.437, 19.337], [2.252, 3.278, 21.521], [9.251, 1.838, 23.042], [7.499, 7.409, 21.218], [7.502, 2.164, 21.226], [2.371, 0.926, 18.763], [7.601, 1.168, 17.363], [0.613, 5.237, 18.971], [5.752, 1.838, 23.043], [2.251, 9.9, 22.969], [6.134, 6.089, 14.952], [9.315, 8.845, 19.181], [3.995, 9.934, 21.016], [3.847, 0.41, 15.749], [9.42, 5.91, 15.721], [9.361, 0.867, 19.092], [2.338, 7.494, 17.19], [1.903, 3.417, 15.449], [0.581, 6.361, 13.252], [2.168, 8.606, 15.1], [9.615, 3.186, 15.392], [5.713, 3.256, 14.404], [6.313, 8.96, 12.77], [2.3, 4.072, 12.754], [9.673, 8.869, 15.976], [3.422, 8.769, 14.614], [7.644, 4.949, 15.412], [3.49, 3.413, 14.218], [4.883, 1.06, 16.32], [4.066, 8.796, 17.491], [7.0, 9.904, 12.075], [0.685, 9.988, 15.561], [4.799, 6.001, 15.296], [10.391, 3.189, 12.865], [3.824, 9.754, 12.158]]}, "run_times": ["melt and quench of 2 cells with the learned potential PET-MAD, 64 runs (166 atoms): 2,030 to 6,661 s each on 4 vCPUs (AMD EPYC, Intel Xeon).", "r²SCAN relaxation, 127 runs (166 atoms): 93 to 760 s each on 16 vCPUs (AMD EPYC, Intel Xeon).", "HSE06 single point, 4 runs (166 atoms): 392 to 608 s each on 16 vCPUs (AMD EPYC)."]}